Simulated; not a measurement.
{"formula": "BaGe4O9", "space_group": "P321", "property": "electric field gradients and quadrupole couplings", "method": {"name": "r²SCAN", "program": "dft", "known_error": "In our tests on 74 crystals, 83 quadrupole couplings of various elements lay typically 10% from the measured ones, and within 25% four times in five, though small ones can be far off."}, "notes": ["The gradients are for atoms at rest. Vzz is the tensor's principal value of largest size. A coupling is the size of eQVzz/h, for the isotope's tabulated quadrupole moment Q (Stone, IAEA, INDC(NDS)-0833, 2021). A site's number counts its element's sites in the structure's order.", "The remaining notes are on the crystal's structure and ground state.", "The gap in r²SCAN is typically 20 to 30% too narrow, by our tests."], "caution": "Some of these results are doubtful; see the notes after them.", "structure": {"cell": {"a": 11.65, "c": 4.755}, "sites": [["Ba", "3e", 0.332, 0, 0], ["Ge", "1a", 0, 0, 0], ["Ge", "2d", "1/3", "2/3", 0.101], ["Ge", "3f", 0.821, 0, 0.5], ["Ge", "6g", 0.1498, 0.6625, 0.5916], ["O", "3f", 0.5179, 0, 0.5], ["O", "6g", 0.0636, 0.1518, 0.2352], ["O", "6g", 0.1115, 0.7868, 0.6916], ["O", "6g", 0.182, 0.5884, 0.8752], ["O", "6g", 0.2502, 0.5137, 0.3256]], "relaxed_in": "r²SCAN", "starting_structure": "a calculated one from the Materials Project"}, "values": {"sites": {"Ba": {"Vzz_1e21_V_per_m2": 15.8, "asymmetry": 0.6, "isotope": "137Ba", "quadrupole_coupling_size_MHz": 89.9, "highest_NQR_line_MHz": 47.6}, "Ge1": {"Vzz_1e21_V_per_m2": -1.79, "asymmetry": 0.0, "isotope": "73Ge", "quadrupole_coupling_size_MHz": 8.47, "highest_NQR_line_MHz": 1.41}, "Ge2": {"Vzz_1e21_V_per_m2": -1.26, "asymmetry": 0.0, "isotope": "73Ge", "quadrupole_coupling_size_MHz": 5.97, "highest_NQR_line_MHz": 0.994}, "Ge3": {"Vzz_1e21_V_per_m2": -7.88, "asymmetry": 0.67, "isotope": "73Ge", "quadrupole_coupling_size_MHz": 37.4, "highest_NQR_line_MHz": 5.99}, "Ge4": {"Vzz_1e21_V_per_m2": -8.5, "asymmetry": 0.72, "isotope": "73Ge", "quadrupole_coupling_size_MHz": 40.3, "highest_NQR_line_MHz": 6.43}, "O1": {"Vzz_1e21_V_per_m2": 10.0, "asymmetry": 0.83, "Vzz_axis": "at 28° to its shortest bond (to Ge)", "isotope": "17O", "quadrupole_coupling_size_MHz": 6.21, "highest_NQR_line_MHz": 1.69}, "O2": {"Vzz_1e21_V_per_m2": 10.8, "asymmetry": 0.75, "Vzz_axis": "at 19° to its shortest bond (to Ge)", "isotope": "17O", "quadrupole_coupling_size_MHz": 6.68, "highest_NQR_line_MHz": 1.84}, "O3": {"Vzz_1e21_V_per_m2": 10.9, "asymmetry": 0.8, "Vzz_axis": "at 33° to its shortest bond (to Ge)", "isotope": "17O", "quadrupole_coupling_size_MHz": 6.75, "highest_NQR_line_MHz": 1.85}, "O4": {"Vzz_1e21_V_per_m2": 10.6, "asymmetry": 0.53, "Vzz_axis": "towards a neighbouring Ge", "isotope": "17O", "quadrupole_coupling_size_MHz": 6.53, "highest_NQR_line_MHz": 1.87}, "O5": {"Vzz_1e21_V_per_m2": 10.2, "asymmetry": 0.62, "Vzz_axis": "at 12° to its shortest bond (to Ge)", "isotope": "17O", "quadrupole_coupling_size_MHz": 6.33, "highest_NQR_line_MHz": 1.78}}}, "ground_state": {"method": "r²SCAN", "program": "dft", "energy_above_hull_meV_per_atom": 0, "magnetic_order": "none"}, "notes_on_the_results": {"notes": ["By Löwdin's projections, O2's p orbital along the axis of Vzz holds 1.50 electrons, and the two across it 1.77 each on average; O3's p orbital along the axis of Vzz holds 1.50 electrons, and the two across it 1.78 each on average; O4's p orbital along the axis of Vzz holds 1.51 electrons, and the two across it 1.77 each on average. These counts move charge from anions to cations, so they compare only between sites with like neighbours, and to about 0.03 electron. They can explain a change of tens of percent in a gradient, but no smaller one.", "Where the asymmetry is near 1, Vzz's sign and axis say little."]}, "run_times": {"this_property": ["r²SCAN single point with electric field gradients (42 atoms, 96 k-points): 17 s on 16 vCPUs (AMD EPYC).", "r²SCAN single point (42 atoms, 96 k-points): 36 s on 16 vCPUs (AMD EPYC).", "Together these used 14 vCPU-minutes."]}}